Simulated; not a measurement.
{"formula": "C10H10Cl4I2N2O2U", "space_group": "C2/m", "property": "refractive index and optical absorption", "method": {"name": "r²SCAN+rVV10 by independent particles, moved to HSE06's gap, without excitons, local fields, phonons or spin–orbit coupling", "program": "dft", "known_error": "In our tests on three crystals of molecules or rare-gas atoms the refractive index was 6 to 9% too high, partly because their relaxed cells are denser than the measured ones."}, "notes": ["The onsets rest on HSE06's gap, which is too narrow in such crystals, and leave out excitons, which lower a real edge and so take back much of that error, or reverse it. In our two tests, that gap lay 0.3 and 0.4 eV above the measured edge of absorption.", "Coordinates of k are in the reciprocal axes of the conventional cell.", "The remaining notes are on the crystal's structure and ground state.", "In a crystal of molecules, the gap in r²SCAN+rVV10 was typically 35 to 45% narrower than by G₀W₀ in our tests.", "With spin–orbit coupling a gap in r²SCAN+rVV10 is usually too narrow, so it needn't be nearer the real one than the gap without."], "caution": "Some of these results are doubtful; see the notes after them.", "structure": {"cell": {"a": 15.883, "b": 8.566, "c": 6.993, "beta": 103.44}, "sites": [["N", "4i", 0.4153, 0, 0.3087], ["H", "4i", 0.445, 0, 0.1932], ["H", "8j", 0.0849, 0.2585, 0.6882], ["H", "8j", 0.1597, 0.2475, 0.4089], ["U", "2a", 0, 0, 0], ["C", "4i", 0.3328, 0, 0.6077], ["C", "8j", 0.1037, 0.3622, 0.6197], ["C", "8j", 0.145, 0.3588, 0.4673], ["O", "4i", 0.0313, 0, 0.7714], ["I", "4i", 0.2634, 0, 0.8262], ["Cl", "4g", 0, 0.3099, 0], ["Cl", "4i", 0.1668, 0, 0.1893]], "relaxed_in": "r²SCAN+rVV10", "starting_structure": "a measured one from the Crystallography Open Database"}, "values": {"refractive_index_at_long_wavelengths": 1.82, "electronic_permittivity": 3.31, "refractive_index_at_589_nm": 1.87, "refractive_index_at_589_nm_by_polarisation": {"at 43° from a": 1.68, "along b": 1.86, "at 30° from c": 2.05}, "birefringence_at_long_wavelengths": 0.34, "birefringence_at_589_nm": 0.372, "abbe_number": 23, "onset_of_direct_absorption_at_1_per_μm_eV": 3.98, "onset_above_band_gap_eV": 0.31, "onset_of_direct_absorption_at_10_per_μm_eV": 4.54, "direct_absorption_at_589_nm_per_μm": 0, "efficiency_of_an_ideal_solar_cell_0.5_μm_thick_by_direct_absorption_percent": 0.1}, "ground_state": {"method": "r²SCAN+rVV10", "program": "dft", "energy_above_hull_meV_per_atom": 202, "magnetic_order": "none"}, "notes_on_the_results": {"notes": ["Every transition is moved up by 1.37 eV, which makes the least direct gap 3.71 eV, as in HSE06. The band gap in HSE06 is 3.67 eV, and without phonons nothing is absorbed between the two.", "The transition across r²SCAN+rVV10's least direct gap, at the zone-boundary point k = (1, 0, 0), is forbidden or nearly so: its Kane energy 2|p|²/m is under 0.01 eV. The first transition at that point whose mean Kane energy is 1 eV or more lies 1.21 eV higher.", "Some polarisation reaches 1 per μm at 3.95 eV, and at 4.30 eV all of them do, a spread of 0.34 eV. The first polarisation lies at 4° from a and the last along c, 80° apart.", "Up to 11 eV, the mean ε₂, smoothed by 0.1 eV, has 6 peaks, of which the lowest in energy and the most prominent are 3.4 at 5.0 eV, 2.8 at 7.1 eV, 1.9 at 8.3 eV and 3.0 at 10.3 eV.", "Local fields, which are strong in a molecule or a molecular ion, would lower the index most along its bonds, and can halve the birefringence, though they hardly changed a carbonate's. With an empty 5f shell, the real absorption can begin far under HSE06's gap. UO₃'s begins about 1 eV under it (Wei et al., Chem. Sci. 16, 6744, 2025), and uranyl salts absorb from 2.5 eV (Skrodzki et al., Sci. Rep. 8, 11629, 2018), though our HSE06 gives UO₂F₂ a gap of 5.0 eV. If p, d or f levels of uranium and I form a band edge, spin–orbit coupling mixes them, which can brighten a weak or forbidden transition, though not one that parity forbids, and can shrink the spread between polarisations. r²SCAN+rVV10 misplaces the f levels of uranium, so the transitions from or to them are unreliable.", "Spin–orbit coupling, which is left out, narrows the least direct gap by 0.39 eV, and may move the onsets by as much.", "A uranyl group also absorbs light from about 2.5 eV (Skrodzki et al., 2018, Sci. Rep. 8, 11629), by an excitation within the group, which a band gap leaves out."]}, "run_times": {"this_property": ["HSE06 single point with band energies (31 atoms, 30 k-points, bands at 6 k-points): 3.1 min on 32 vCPUs (Intel Xeon).", "r²SCAN+rVV10 single point with independent-particle optics (31 atoms, 48 k-points, 24-point k-mesh for the optics, 183 bands, k·p interpolation between the k-points): 37 s on 16 vCPUs (Intel Xeon).", "r²SCAN+rVV10 single point with independent-particle optics (31 atoms, 48 k-points, 1 k-point for the optics, 57 empty bands): 34 s on 16 vCPUs (Intel Xeon).", "Together these used 2.0 vCPU-hours."]}}